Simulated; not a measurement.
{"formula": "C18H17N3", "space_group": "P-1", "property": "spin–orbit splittings at the band edges", "method": {"name": "r²SCAN with spin–orbit coupling", "program": "dft", "known_error": "In our tests on 11 semiconductors with no atom heavier than tellurium, r²SCAN's split-off energies were typically 5% under the measured ones (in Carrier and Wei, arXiv:cond-mat/0403409), while its gaps are usually too narrow, and its spin splittings have had only one test against measurement (Sakano et al., arXiv:1205.3005)."}, "notes": ["The bands, and so the gap, were made self-consistent with spin–orbit coupling, with no atom moved.", "The crystal has an inversion, which with time reversal keeps every level twofold, so no band's spins are split.", "Coordinates of k are in the reciprocal axes of the conventional cell."], "caution": "The crystal's structure or ground state is in some doubt; see the notes after the results.", "structure": {"cell": {"a": 8.429, "b": 9.398, "c": 9.498, "alpha": 90.21, "beta": 70.42, "gamma": 87.38}, "sites": [["C", "2i", 0.0055, 0.097, 0.1475], ["C", "2i", 0.0272, 0.0046, 0.7475], ["C", "2i", 0.0437, 0.8084, 0.3964], ["C", "2i", 0.0627, 0.3621, 0.3417], ["C", "2i", 0.0765, 0.6958, 0.9763], ["C", "2i", 0.0969, 0.9022, 0.2817], ["C", "2i", 0.1021, 0.6218, 0.553], ["C", "2i", 0.1225, 0.8031, 0.8704], ["C", "2i", 0.1551, 0.7057, 0.4276], ["C", "2i", 0.1989, 0.596, 0.9857], ["C", "2i", 0.2064, 0.5114, 0.5818], ["C", "2i", 0.2801, 0.9085, 0.1904], ["C", "2i", 0.3293, 0.6862, 0.3177], ["C", "2i", 0.3633, 0.607, 0.8902], ["C", "2i", 0.3984, 0.7182, 0.7892], ["C", "2i", 0.4011, 0.8297, 0.2573], ["C", "2i", 0.4232, 0.9176, 0.3844], ["C", "2i", 0.4265, 0.1957, 0.8631], ["H", "2i", 0.0534, 0.3086, 0.9508], ["H", "2i", 0.0889, 0.1883, 0.5356], ["H", "2i", 0.1334, 0.1123, 0.0751], ["H", "2i", 0.1578, 0.0162, 0.6791], ["H", "2i", 0.167, 0.5112, 0.0658], ["H", "2i", 0.2981, 0.8642, 0.0786], ["H", "2i", 0.3129, 0.0202, 0.1739], ["H", "2i", 0.3027, 0.9455, 0.4708], ["H", "2i", 0.3209, 0.6202, 0.2251], ["H", "2i", 0.3406, 0.2532, 0.8164], ["H", "2i", 0.3745, 0.0928, 0.9019], ["H", "2i", 0.414, 0.6286, 0.3657], ["H", "2i", 0.4333, 0.2563, 0.9593], ["H", "2i", 0.4634, 0.5317, 0.8921], ["H", "2i", 0.4866, 1.015, 0.3418], ["H", "2i", 0.5007, 0.8566, 0.4371], ["H", "2i", 0.4737, 0.2711, 0.2865], ["N", "2i", 0.1973, 0.3504, 0.2542], ["N", "2i", 0.2827, 0.814, 0.7786], ["N", "2i", 0.2876, 0.4179, 0.6061]], "relaxed_in": "r²SCAN+rVV10", "starting_structure": "a measured one from the Crystallography Open Database"}, "values": {"r²SCAN_gap_without_the_coupling_eV": 1.77, "r²SCAN_gap_with_the_coupling_eV": 1.77, "valence_top_at": "zone-boundary point k = (0.5, 0.5, 0.5)", "conduction_bottom_at": "zone-boundary point k = (0.5, 0, 0)", "valence_spin_splitting_meV": 0, "valence_spin_splitting_coefficient_α_eV_Å": 0, "conduction_spin_splitting_meV": 0, "conduction_spin_splitting_coefficient_α_eV_Å": 0}, "ground_state": {"method": "r²SCAN+rVV10", "program": "dft", "energy_above_hull_meV_per_atom": 211, "magnetic_order": "none"}, "notes_on_the_results": {"notes": ["Without the coupling, neither edge is a threefold level that lies clear of the other bands, so no split-off energy is given.", "The remaining notes are on the crystal's structure and ground state.", "In our tests on crystals of molecules, so narrow a gap in r²SCAN+rVV10 was typically 25 to 40% narrower than HSE06's, which may itself be too narrow."]}, "run_times": {"this_property": ["r²SCAN single point, 2 runs (76 atoms): 24 s (3×3×3 k-mesh) and 46 s (64 k-points) on 16 vCPUs (Intel Xeon).", "r²SCAN single point with band energies, 2 runs (76 atoms, 3×3×3 k-mesh): 19 s (bands at 14 k-points) and 66 s (bands at 68 k-points) on 16 vCPUs (Intel Xeon).", "r²SCAN+SOC single point with band energies (76 atoms, 3×3×3 k-mesh, with a search for the band edges over many further k-points): 44 s on 16 vCPUs (Intel Xeon).", "Together these used 53 vCPU-minutes."]}}